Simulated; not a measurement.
{"formula": "Ca4Pt3Au", "space_group": "P4/mmm", "property": "surface energy and work function", "of": {"face": "(1 0 1)", "termination": "half a plane of Pt, with 2 Ca at 1.01 Å beneath it as cut"}, "method": {"name": "r²SCAN on a slab", "program": "dft", "known_error": "In our r²SCAN tests, work functions were 0.2 eV too low on average and up to 0.7 (37 faces of 16 crystals), and five elements' mean surface energies within 21% of measurement; compounds' are untested."}, "notes": ["The surface stress is rough: in our test on one face of a metal, it went from 0.8 to 1.9 N/m with the mesh and the thickness.", "The cut leaves half of one plane on each side, and a face that ends in a whole plane can have very different values.", "The cut breaks 23.5 Ca–Pt (3.00 to 3.07 Å), 11.8 Ca–Ca (3.39 to 3.50 Å), 7.1 Pt–Au (3.50 Å), 7.1 Pt–Pt (3.50 Å) and 4.7 Ca–Au (3.07 Å) bonds per nm², for the two new faces together.", "The slab is bare and stoichiometric. A learned potential (PET-OMat) chose its cut and starting positions, from which r²SCAN relaxed it. A reconstruction may have been missed, and no other thickness was tried.", "The values leave out spin–orbit coupling."], "values": {"surface_energy_J_per_m2": 0.94, "work_function_eV": 3.19, "tensile_surface_stress_averaged_over_directions_N_per_m": 0.9, "outer_atoms_move_out_from_slab_middle_A": {"Pt": {"least": -0.56, "greatest": -0.35}}}, "structure": {"cell": {"a": 4.955, "c": 7.005}, "sites": [["Ca", "4i", 0, 0.5, 0.2422], ["Pt", "1a", 0, 0, 0], ["Pt", "1b", 0, 0, 0.5], ["Pt", "1c", 0.5, 0.5, 0], ["Au", "1d", 0.5, 0.5, 0.5]], "relaxed_in": "r²SCAN", "starting_structure": "a calculated one from the Alexandria database", "slab": {"atoms": 48, "thickness_A": 12.1, "surface_cell": {"a": 8.58, "b": 9.91, "gamma": 90.0}}}, "ground_state": {"method": "r²SCAN", "program": "dft", "energy_above_hull_meV_per_atom": 33, "magnetic_order": "none"}, "notes_on_the_results": {"notes": ["Another cut of this face gives 0.99 J/m², as the mean of its two sides.", "Another cut of this face gives 0.88 J/m²."]}, "run_times": {"this_property": ["The learned potential PET-OMat, first guess at the structure, which DFT may not use (8 atoms): 14 s on 4 vCPUs (Intel Xeon).", "The learned potential PET-OMat, screening and relaxations of candidate slabs, 4 runs (at most 112 atoms): from 29 s (1 face) to 4.2 min (13 faces) on 16 vCPUs (AMD EPYC), summing to 6.4 min.", "r²SCAN relaxation in a fixed cell, 5 runs (cell with vacuum): from 35 s (24 atoms, 40 k-points, 4 steps) to 5.5 min (48 atoms, 20 k-points, 5 steps) on 16 vCPUs, summing to 11 min.", "r²SCAN single point, 7 runs: from 26 s (16 atoms, 714 k-points) to 2.3 min (48 atoms, 42 k-points, cell with vacuum) on 16 vCPUs, summing to 7.3 min.", "r²SCAN single point, 2 runs (8 atoms): 67 s (1,232 k-points) and 91 s (1,309 k-points) on 4 vCPUs (Intel Xeon).", "Together these used 6.8 vCPU-hours.", "These runs were for 5 cuts of its faces together."]}}